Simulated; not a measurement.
{"formula": "Fe8N", "space_group": "I4/mmm", "property": "vacancy", "of": {"defect": "N vacancy", "charge": 0}, "method": {"name": "r²SCAN supercell, relaxed in a fixed cell", "program": "dft", "known_error": "In 25 pure metals the vacancy's energy was 0.3 eV from the measured one on average and up to 1.1 eV off; no alloy or metallic compound was checked, and of magnetic compounds only two oxides, whose O vacancies were 0.3 and 0.9 eV too high."}, "notes": ["It is in a ferromagnetic supercell of 72 atoms that repeats every 10.2 Å.", "In the compound the chemical potential of N is at most its element's, and wherever it is lower, the vacancy costs less by as much.", "The remaining notes are on the crystal's structure and ground state.", "r²SCAN can give a metal moments that are too large, or that the real one lacks, and can choose the wrong order."], "structure": {"cell": {"a": 5.72, "c": 6.173}, "sites": [["Fe", "4d", 0, 0.5, 0.25], ["Fe", "4e", 0, 0, 0.2985], ["Fe", "8h", 0.2409, 0.2409, 0], ["N", "2a", 0, 0, 0]], "relaxed_in": "r²SCAN", "starting_structure": "a calculated one from the Materials Project"}, "values": {"formation_energy_with_its_atom_put_in_its_element_eV": 0.99, "the_same_with_no_atom_moved_eV": 1.57, "element_as": "N₂ molecules", "change_of_net_moment_muB": 0.5}, "ground_state": {"method": "r²SCAN", "program": "dft", "energy_above_hull_meV_per_atom": 0, "magnetic_order": "ferromagnetic"}, "notes_on_the_results": {"notes": ["Relaxing moves the nearest atoms: 6 Fe by between 0.28 Å inwards and 0.01 Å outwards. The only distance that shortens by 0.4 Å or more, to under 3.6 Å, is Fe–Fe, from 3.69 to 3.13 Å.", "A learned potential (PET-OMat) gave DFT its first guess, and found no other low minimum by pushing the atoms around this vacancy."]}, "run_times": {"this_property": ["The learned potential PET-OMat, relaxations of a supercell with a vacancy (71 atoms, 1 defect position): 28 s on 16 vCPUs (AMD EPYC).", "r²SCAN relaxation in a fixed cell, 2 runs (3×3×3 k-mesh, spin-polarised, 4 steps): 50 s (71 atoms) and 54 s (72 atoms) on 16 vCPUs (AMD EPYC).", "r²SCAN single point, 3 runs (spin-polarised): from 12 s (9 atoms, 1,536 k-points) to 2.3 min (71 atoms, 192 k-points) on 16 vCPUs (AMD EPYC), summing to 3.0 min.", "r²SCAN single point (9 atoms, 6×6×6 k-mesh, spin-polarised): 14 s on 4 vCPUs (AMD EPYC).", "Together these used 85 vCPU-minutes.", "Its runs, timed or not, include those on the perfect crystal, but not any shared ones behind its element's energy."]}}